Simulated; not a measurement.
{"formula": "K2LaBiTe4", "space_group": "P2/m", "property": "electric field gradients and quadrupole couplings", "method": {"name": "r²SCAN+rVV10", "program": "dft", "known_error": "In our tests on 74 crystals, 83 quadrupole couplings of various elements lay typically 10% from the measured ones, and within 25% four times in five, though small ones can be far off."}, "notes": ["The gradients are for atoms at rest. Vzz is the tensor's principal value of largest size. A coupling is the size of eQVzz/h, for the isotope's tabulated quadrupole moment Q (Stone, IAEA, INDC(NDS)-0833, 2021, and for Bi arXiv:2503.19488). A site's number counts its element's sites in the structure's order. The gradients are calculated with harder PAW data than usual, which can change the gradients at elements other than Bi by about a tenth.", "Spin–orbit coupling is left out, which can move the gradients at and beside Bi and Te. In our tests it moved some heavy elements' by next to nothing, and Bi's in Bi₂Se₃ by over half.", "The remaining notes are on the crystal's structure and ground state.", "Without spin–orbit coupling, the gap in r²SCAN+rVV10 of a compound of Pb, Bi or Po can be far wider than the real one, as it is in PbTe and Bi₂Te₃.", "With spin–orbit coupling a gap in r²SCAN+rVV10 is usually too narrow, so it needn't be nearer the real one than the gap without."], "structure": {"cell": {"a": 8.001, "b": 4.612, "c": 8.545, "beta": 108.18}, "sites": [["K", "1a", 0, 0, 0], ["K", "1e", 0.5, 0.5, 0], ["La", "1f", 0, 0.5, 0.5], ["Bi", "1g", 0.5, 0, 0.5], ["Te", "2m", 0.2456, 0, 0.7196], ["Te", "2n", 0.267, 0.5, 0.2833]], "relaxed_in": "r²SCAN+rVV10", "starting_structure": "a calculated one from the Alexandria database"}, "values": {"sites": {"K1": {"Vzz_1e21_V_per_m2": -0.62, "asymmetry": 0.15, "isotope": "39K", "quadrupole_coupling_size_MHz": 0.903, "highest_NQR_line_MHz": 0.453}, "K2": {"Vzz_1e21_V_per_m2": -0.8, "asymmetry": 0.18, "isotope": "39K", "quadrupole_coupling_size_MHz": 1.17, "highest_NQR_line_MHz": 0.589}, "La": {"Vzz_1e21_V_per_m2": 2.26, "asymmetry": 0.34, "isotope": "139La", "quadrupole_coupling_size_MHz": 11.2, "highest_NQR_line_MHz": 2.38}, "Bi": {"Vzz_1e21_V_per_m2": 6.15, "asymmetry": 0.67, "Vzz_axis": "along a", "isotope": "209Bi", "quadrupole_coupling_size_MHz": 62.8, "highest_NQR_line_MHz": 10.1}, "Te1": {"Vzz_1e21_V_per_m2": 24.8, "asymmetry": 0.05}, "Te2": {"Vzz_1e21_V_per_m2": -26.2, "asymmetry": 0.26}}}, "ground_state": {"method": "r²SCAN+rVV10", "program": "dft", "energy_above_hull_meV_per_atom": 11, "magnetic_order": "none"}, "notes_on_the_results": {"notes": ["By Löwdin's projections, Bi's p orbital along the axis of Vzz holds 0.80 electrons, and the two across it 0.83 each on average. These counts move charge from anions to cations, so they compare only between sites with like neighbours, and to about 0.03 electron. In our tests an imbalance of under 0.2 electron followed the gradient poorly."]}, "run_times": {"this_property": ["r²SCAN+rVV10 single point with electric field gradients (8 atoms, 140 k-points, 800 eV cutoff): 1.7 min on 4 vCPUs (Intel Xeon).", "r²SCAN+rVV10 single point (8 atoms, 140 k-points): 46 s on 4 vCPUs (Intel Xeon).", "Together these used 9.8 vCPU-minutes."]}}